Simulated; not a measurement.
{"formula": "CdZn3O4", "space_group": "Pmn2_1", "property": "point defect", "of": {"defect": "Tb on Cd's site"}, "method": {"name": "r²SCAN supercell at one k-point, searched from several starting structures in PBEsol, corrected for its size, and set against HSE06's band edges, with the 4f electrons of Tb held in the core, as many as Tb³⁺ has", "program": "VASP 6.6.1, with our DFT code for the band edges and the permittivity, and pydefect 0.10.1 for the correction", "known_error": "This sort of defect wasn't checked systematically, but donors' levels deeper than 0.1 eV were 0.4 eV from measured ones on average, and anion vacancies' 0.6 eV; any level at which the 4f shell of Tb gains or loses an electron is missing, and so is any charge that needs one; formation energies were 0.5 eV off for Schottky and Frenkel pairs, nearly all in halides, and a like calculation of neutral oxygen vacancies was 0.8 eV off."}, "notes": ["Charges from +1 to −1 were calculated, in a supercell of 64 atoms whose images lie 10.3 Å apart. There, at one mean-value k-point, away from Γ, VASP relaxed ten defect structures with PBEsol, and then, with r²SCAN, the best at each charge that the defect held. A relaxation stops, often at its first step in the second functional, once it is predicted to gain under 4 meV more in the first or 8 meV in the second, and that gain is counted. One that runs out of steps may have up to 50 meV left. The size correction (after Kumagai and Oba) uses a static permittivity of 9.7 to 10.6 by axis.", "Only the nearest neighbours are listed, so longer bonds may be left out.", "The remaining notes are on the crystal's structure and ground state.", "The gap of an oxide of Zn, Cd, In or tetravalent Sn in r²SCAN is often half the real one."], "caution": "Some of these results are doubtful; see the notes after them.", "structure": {"cell": {"a": 6.657, "b": 5.757, "c": 5.338}, "sites": [["Cd", "2a", 0, 0.1637, 0], ["Zn", "2a", 0, 0.8226, 0.4986], ["Zn", "4b", 0.2486, 0.3361, 0.5005], ["O", "2a", 0, 0.1585, 0.583], ["O", "2a", 0, 0.8025, 0.129], ["O", "4b", 0.2325, 0.6545, 0.6319]], "relaxed_in": "r²SCAN", "starting_structure": "a calculated one from the Alexandria database"}, "values": {"host_band_gap_eV": 1.99, "stable_charges": [1, 0], "further_charges_may_be_stable": true, "transition_levels": [{"charges": "+1/0", "above_valence_band_eV": 1.96, "below_conduction_band_eV": 0.02, "kind": "shallow donor"}], "formation_energy_with_fermi_level_at_valence_band_top_eV": {"+1": -1.63, "0": 0.33}, "formation_energy_with_fermi_level_in_mid_gap_eV": -0.64, "growth_for_these_energies": {"favours_the_defect": "most", "chemical_potentials_from_elements_at_0_K_eV": {"Tb": -5.91, "Cd": 0.0}, "in_equilibrium_with": ["the phases into which the crystal would decompose, in its place", "elemental Cd", "solid CdO from the Materials Project", "solid Tb₂O₃ from the Materials Project"]}}, "ground_state": {"method": "r²SCAN", "program": "our DFT code", "energy_above_hull_meV_per_atom": 25, "magnetic_order": "none"}, "notes_on_the_results": {"notes": ["Aligned by the mean electrostatic potential, HSE06's valence-band top lies 0.86 eV below r²SCAN's, and its conduction-band bottom 0.34 eV above r²SCAN's, whose gap is 0.78 eV with the supercell's settings. Unless it is said below, a deep level stays put while those edges move, so its depth changes by that edge's shift.", "The level (+1/0) is shallow: no deeper state of its electron was found by a search that began in PBEsol, and a hydrogen-like model with a calculated band mass of 0.17 free-electron masses binds it by roughly 0.023 eV.", "At a charge of +1, it has 4 O at 2.16 to 2.21 Å, where Cd had 4 O at 2.18 to 2.23 Å.", "The competing phases have Tb only as trivalent, so a real phase with another valence could raise the defect's least cost. These energies put the crystal 25 meV per atom above its competing phases of other formulas, which is within the functional's error, so it is taken as level with them, which narrows the chemical potentials' range or fixes them.", "The 4f electrons of Tb are held in the core, so any band edge, level or trapping that they would bring is left out. At a charge of −1 the extra electrons spread widely from each of the search's usual starting structures that settled in PBEsol, whose conduction band lies too low. So four distorted starting structures were relaxed again at a k-point where that band lies 1.00 eV higher. None gave a settled structure with those electrons localised in the gap. A DX centre isn't ruled out.", "O₂ is taken as no richer than at 1000 K and 1 bar, and all else is at 0 K. With the Fermi level less than 1.63 eV above the valence-band top its energy is below zero, so it would form until it had pushed the Fermi level back.", "The remaining notes are on the crystal's structure and ground state.", "Learned potentials relaxed some other structures of this formula and put them higher, and DFT didn't calculate them, so one may still be lower."]}, "run_times": {"this_property": ["Our DFT code, r²SCAN single point (16 atoms, 48 k-points): 13 s on 4 vCPUs (Intel Xeon).", "Our DFT code, HSE06 single point (16 atoms, 90 k-points): 2.0 min on 16 vCPUs (Intel Xeon).", "Our DFT code, r²SCAN single point with band energies (16 atoms, 108 k-points, bands at 4 k-points): 26 s on 4 vCPUs (Intel Xeon).", "Our DFT code, r²SCAN DFPT Γ-point phonons, permittivity and Born charges with their ground state (16 atoms, 200 k-points, 990-point k-mesh for the density and further k-points of its own for the field's response): 4.9 min on 16 vCPUs (AMD EPYC).", "pydefect, finite-size charge corrections, 9 runs: 2 s each on 4 vCPUs (AMD EPYC), summing to 18 s.", "Its runs, timed or not, include those on the perfect crystal, and any on an element, but not those behind its hull of competing phases."]}}